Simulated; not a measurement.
{"formula": "BaSr2O3", "space_group": "P-3m1", "property": "shifts of the vibrations at Γ with pressure", "method": {"name": "harmonic modes at Γ, from force constants by perturbation theory in r²SCAN, in cells with 2% less and more volume, with the shape and atoms relaxed", "program": "The DFT code, with our own scripts for the modes and their slopes", "known_error": "In our tests on 14 insulators without moments, half of 62 measured slopes, all under 10 cm⁻¹ per GPa, were met within 0.4, and nine in ten within 1.1."}, "notes": ["A Grüneisen parameter is −d ln ν/d ln V, and a slope is that times the frequency over the bulk modulus, both at zero pressure and 0 K.", "In our tests, two codes' Grüneisen parameters differed by up to 0.15 for lines above 170 cm⁻¹, and mostly by up to 0.4 for those from 90 to 150, and none under 90 was compared. For a line near 90 cm⁻¹ that pressure softens fast, they were −5.9 and −4.4.", "Polar modes are taken at their transverse frequencies.", "The remaining notes are on the crystal's structure and ground state.", "The gap in r²SCAN is typically 20 to 30% too narrow, by our tests."], "values": {"highest_mode_slope_cm-1_per_GPa": 5.6, "highest_mode_gruneisen_parameter": 1.12, "least_gruneisen_parameter_of_modes_from_50_cm-1": 1.0, "modes": [{"frequency_cm-1": 67, "symmetry": "Eu", "allowed_in": "infrared", "gruneisen_parameter": 2.0, "slope_cm-1_per_GPa": 1.6, "kinetic_energy_and_motion": "Ba 61%, Sr 36%"}, {"frequency_cm-1": 90, "symmetry": "Eg", "allowed_in": "Raman", "gruneisen_parameter": 2.4, "slope_cm-1_per_GPa": 2.4, "kinetic_energy_and_motion": "Sr 98%"}, {"frequency_cm-1": 156, "symmetry": "A2u", "allowed_in": "infrared", "gruneisen_parameter": 1.4, "slope_cm-1_per_GPa": 2.6, "kinetic_energy_and_motion": "Ba 57%, O 24%, Sr 19%"}, {"frequency_cm-1": 177, "symmetry": "Eu", "allowed_in": "infrared", "gruneisen_parameter": 3.22, "slope_cm-1_per_GPa": 6.6, "kinetic_energy_and_motion": "O 84%; stretches Sr–O"}, {"frequency_cm-1": 184, "symmetry": "A2u", "allowed_in": "infrared", "gruneisen_parameter": 2.78, "slope_cm-1_per_GPa": 5.9, "kinetic_energy_and_motion": "O 68%, Sr 30%; stretches Sr–O"}, {"frequency_cm-1": 185, "symmetry": "A1g", "allowed_in": "Raman", "gruneisen_parameter": 1.0, "slope_cm-1_per_GPa": 2.1, "kinetic_energy_and_motion": "Sr 93%"}, {"frequency_cm-1": 231, "symmetry": "Eg", "allowed_in": "Raman", "gruneisen_parameter": 2.18, "slope_cm-1_per_GPa": 5.8, "kinetic_energy_and_motion": "O 98%; stretches Sr–O and Ba–O"}, {"frequency_cm-1": 244, "symmetry": "Eu", "allowed_in": "infrared", "gruneisen_parameter": 2.36, "slope_cm-1_per_GPa": 6.7, "kinetic_energy_and_motion": "O 99%; stretches Sr–O"}, {"frequency_cm-1": 424, "symmetry": "A2u", "allowed_in": "infrared", "gruneisen_parameter": 1.12, "slope_cm-1_per_GPa": 5.5, "kinetic_energy_and_motion": "O 95%; stretches Sr–O"}, {"frequency_cm-1": 433, "symmetry": "A1g", "allowed_in": "Raman", "gruneisen_parameter": 1.12, "slope_cm-1_per_GPa": 5.6, "kinetic_energy_and_motion": "O 93%"}], "bulk_modulus_GPa": 86, "percent_change_of_axes_for_1_percent_of_volume": {"a": 0.35, "c": 0.31}}, "structure": {"cell": {"a": 3.731, "c": 9.195}, "sites": [["Ba", "1a", 0, 0, 0], ["Sr", "2d", "1/3", "2/3", 0.3404], ["O", "1b", 0, 0, 0.5], ["O", "2d", "1/3", "2/3", 0.8189]], "relaxed_in": "r²SCAN", "starting_structure": "a calculated one from the Open Quantum Materials Database"}, "ground_state": {"method": "r²SCAN", "program": "dft", "energy_above_hull_meV_per_atom": 20, "magnetic_order": "none"}, "notes_on_the_results": {"notes": ["A separate calculation of its harmonic spectrum, by frozen waves, found no imaginary mode at its own wavevectors."]}, "run_times": {"this_property": ["r²SCAN relaxation in a fixed cell, 5 runs (6 atoms, 400 k-points): from 6 s (2 steps) to 14 s (3 steps) on 4 vCPUs (AMD EPYC), summing to 54 s.", "r²SCAN DFPT Γ-point phonons with their ground state, 3 runs (6 atoms, 72 k-points): 13 to 18 s each on 4 vCPUs (AMD EPYC), summing to 46 s.", "Together these used 6.7 vCPU-minutes."]}}